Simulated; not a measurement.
{"formula": "C9H13NO5", "space_group": "P-1", "property": "band gap", "method": {"name": "HSE06, without phonons or spin–orbit coupling, but for the values that name the coupling", "program": "dft", "known_error": "In our tests on crystals of molecules or rare-gas atoms, HSE06's gap was 2 to 4.6 eV narrower than our G₀W₀'s and 3.8 narrower than one measured band gap, though 0.3 above one edge of absorption."}, "notes": ["Coordinates of k are in the reciprocal axes of the conventional cell."], "structure": {"cell": {"a": 6.296, "b": 7.586, "c": 11.56, "alpha": 97.83, "beta": 100.74, "gamma": 113.51}, "sites": [["C", "2i", -0.0034, 0.3703, 0.2815], ["C", "2i", 0.0198, 0.3228, 0.6459], ["C", "2i", 0.0878, 0.6369, 0.1686], ["C", "2i", 0.1287, 0.4736, 0.2028], ["C", "2i", 0.2035, 0.2693, 0.6038], ["C", "2i", 0.2321, 0.8017, 0.4352], ["C", "2i", 0.2596, 0.4117, 0.1358], ["C", "2i", 0.3183, 0.1051, 0.9603], ["C", "2i", 0.3611, 0.1783, 0.2427], ["H", "2i", 0.1643, 0.1175, 0.6093], ["H", "2i", 0.1744, 0.1392, 0.9174], ["H", "2i", 0.1949, 0.2814, 0.5102], ["H", "2i", 0.2359, 0.7836, 0.5274], ["H", "2i", 0.196, 0.0438, 0.2253], ["H", "2i", 0.2474, 0.9643, 0.9864], ["H", "2i", 0.2805, 0.9564, 0.4346], ["H", "2i", 0.3032, 0.4851, 0.0632], ["H", "2i", 0.3623, 0.7603, 0.4036], ["H", "2i", 0.3822, 0.3674, 0.6621], ["H", "2i", 0.3901, 0.274, 0.3291], ["H", "2i", 0.4325, 0.1045, 0.9005], ["H", "2i", 0.486, 0.8554, 0.7556], ["O", "2i", 0.0331, 0.2929, 0.7661], ["O", "2i", 0.0551, 0.8003, 0.7118], ["O", "2i", 0.0929, 0.5291, 0.6502], ["O", "2i", 0.1435, 0.7115, 0.0857], ["O", "2i", 0.4773, 0.2636, 0.0649], ["N", "2i", 0.3501, 0.2848, 0.1482]], "relaxed_in": "r²SCAN+rVV10", "starting_structure": "a measured one from the Crystallography Open Database"}, "values": {"band_gap_eV": 4.4, "gap_type": "indirect", "valence_top_at": "zone-boundary point k = (0, 0.5, 0)", "conduction_bottom_at": "zone-boundary point k = (−0.5, 0.5, 0.5)", "least_direct_gap_eV": 4.43, "least_direct_gap_at": "zone-boundary point k = (0, 0.5, 0)", "band_gap_with_spin_orbit_eV": 4.4}, "ground_state": {"method": "r²SCAN+rVV10", "program": "dft", "energy_above_hull_meV_per_atom": 268, "band_gap_eV": 3.52, "magnetic_order": "none"}, "notes_on_the_results": {"notes": ["Spin–orbit coupling doesn't change the gap in r²SCAN on this structure, and so is taken not to change HSE06's.", "The remaining notes are on the crystal's structure and ground state.", "Its volume ends 7% smaller than in the measured structure from which it began. The calculation leaves out thermal and zero-point expansion."]}, "run_times": {"this_property": ["HSE06 single point with band energies (56 atoms, 18 k-points, bands at 7 k-points): 44 s on 16 vCPUs (Intel Xeon).", "r²SCAN single point, 2 runs (56 atoms): 5 s (24 k-points) and 25 s (90 k-points) on 16 vCPUs.", "r²SCAN single point with band energies, 3 runs (56 atoms, 24 k-points): from 14 s (bands at 45 k-points) to 23 s (bands at 60 k-points) on 16 vCPUs (Intel Xeon), summing to 56 s.", "r²SCAN+SOC single point with band energies (56 atoms, 24 k-points, with a search for the band edges over many further k-points): 32 s on 16 vCPUs (AMD EPYC).", "Together these used 43 vCPU-minutes.", "Of these, the runs added for a study of the band edges with spin–orbit coupling (methods run: r²SCAN, r²SCAN+SOC) used 31 vCPU-minutes.", "A calculation may also rest on runs that weren't added for it."]}}